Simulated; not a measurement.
{"formula": "Pd2GeSb", "space_group": "P2_1/c", "property": "relaxed structure and formation energy", "method": {"name": "r²SCAN", "program": "dft", "known_error": "On compounds other than oxides and halides in our tests, it missed measured formation enthalpies by 0.06 eV per atom and volumes by 1.6% on average. Its competing phases and elements may have used any of our builds. Put on one zero, their energies agreed within 0.13 meV per atom in nine of ten, but about one magnetic run in fifty ended in another state."}, "notes": ["DFT took every step of the relaxation. No distortion of lower symmetry was looked for, except any that an order of spins or orbitals brings, so the crystal may be unstable against one.", "The values with spin–orbit coupling rest on a further run, with no atom moved. All the others leave it out.", "The hull is built from a list of measured and predicted phases of these elements, in the same method. Most of those were relaxed by a learned potential and then loosely by DFT, which in a few left the potential's cell as it was.", "In our tests the cohesive energies of 22 transition metals missed by 0.4 eV per atom on average, and a compound carries its elements' errors in proportion.", "The states at the Fermi level are averaged over about 0.1 eV.", "A label such as Pd1 counts that element's sites, in the structure's order.", "The formation energy is relative to fcc Pd (ferromagnetic in r²SCAN, unlike the real metal; the moments lower that metal by about 10 meV per Pd atom), diamond Ge and rhombohedral Sb.", "Our list of phases has no other structure of this formula, so none was compared."], "caution": "Some of these results are doubtful; see the notes after them.", "structure": {"cell": {"a": 7.714, "b": 6.699, "c": 5.712, "beta": 91}, "sites": [["Pd", "4e", 0.1031, 0.1977, 0.0027], ["Pd", "4e", 0.3491, 0.7264, 0.5147], ["Ge", "4e", 0.118, 0.5725, 0.8044], ["Sb", "4e", 0.3699, 0.0914, 0.7224]], "relaxed_in": "r²SCAN", "before_relaxation": {"source": "a calculated one from the Alexandria database", "space_group": "P2_1/c", "cell": {"a": 7.647, "b": 6.79, "c": 5.795, "beta": 91.2}, "sites": [["Pd", "4e", 0.1037, 0.1952, 0.0009], ["Pd", "4e", 0.3431, 0.7192, 0.5195], ["Ge", "4e", 0.1166, 0.5672, 0.81], ["Sb", "4e", 0.3726, 0.089, 0.7182]]}}, "values": {"formation_energy_eV_per_atom": -0.383, "energy_above_hull_meV_per_atom": 46, "cohesive_energy_eV_per_atom": 4.04, "band_gap_eV": 0.0, "states_at_fermi_level_per_eV_per_atom": 0.37, "unenhanced_sommerfeld_coefficient_mJ_per_K2_per_mol_of_atoms": 0.87, "density_g_per_cm3": 9.16, "volume_Å3_per_atom": 18.45, "magnetic_order": "none", "formation_energy_with_spin_orbit_eV_per_atom": -0.378, "band_gap_with_spin_orbit_eV": 0.0, "states_at_fermi_level_with_spin_orbit_per_eV_per_atom": 0.37, "dimensions_of_bonding": 3, "is_polar": false, "nearest_neighbours_Å": {"Pd–Ge": 2.5, "Pd–Sb": 2.71}, "neighbours": {"Pd1": "4 Ge at 2.50 to 2.76 Å, 2 Sb at 2.72 and 2.78 Å and 3 Pd (2 at 2.94 and 1 at 3.09 Å)", "Pd2": "2 Ge at 2.52 and 2.66 Å, 4 Sb at 2.71 to 2.85 Å and 2 Pd at 2.87 Å", "Ge": "6 Pd at 2.50 to 2.76 Å and 1 Sb at 3.24 Å", "Sb": "6 Pd at 2.71 to 2.85 Å and 1 Ge at 3.24 Å"}, "shortest_distances_of_other_pairs_Å": {"Ge–Ge": 3.06, "Sb–Sb": 3.49}, "lowest_mixture_of_other_formulas": [{"formula": "Pd2Ge", "space_group": "P-62m", "share_of_atoms": 0.375, "formation_energy_eV_per_atom": -0.522, "structure_is_from": "the Materials Project"}, {"formula": "PdSb2", "space_group": "Pa-3", "share_of_atoms": 0.375, "formation_energy_eV_per_atom": -0.344, "structure_is_from": "the Materials Project"}, {"formula": "PdGe", "space_group": "Pnma", "share_of_atoms": 0.25, "formation_energy_eV_per_atom": -0.418, "structure_is_from": "the Materials Project"}], "energy_above_that_mixture_meV_per_atom": 46, "lower_form_from_a_second_start": {"space_group": "P2_1/c", "cell": {"a": 7.821, "b": 6.692, "c": 5.835, "beta": 100.59}, "sites": [["Pd", "4e", 0.1075, 0.1909, 0.0143], ["Pd", "4e", 0.304, 0.7003, 0.5869], ["Ge", "4e", 0.1085, 0.558, 0.842], ["Sb", "4e", 0.3627, 0.0705, 0.7719]]}}, "notes_on_the_results": {"notes": ["Started from a learned potential's guess instead, DFT relaxes the crystal into another form, with space group P2_1/c and 18.76 Å³ per atom, which is 9 meV per atom lower, and which the energy above the hull doesn't count.", "Neighbours in that form: Pd1 has 4 Ge at 2.54 to 2.65 Å, 2 Sb at 2.77 Å and 5 Pd at 3.02 to 3.16 Å. Pd2 has 2 Ge at 2.49 and 2.51 Å, 3 Sb (1 at 2.68, 1 at 2.71 and 1 at 2.73 Å) and 4 Pd (2 at 2.99, 1 at 3.03 and 1 at 3.16 Å). Ge has 6 Pd at 2.49 to 2.65 Å, 1 Ge at 2.83 Å and 1 Sb at 3.03 Å. Sb has 5 Pd at 2.68 to 2.77 Å and 1 Ge at 3.03 Å. The shortest Sb–Sb distance is 3.24 Å.", "The other values and the later notes are of the crystal, and not of that form.", "No lower state came from starting with parallel spins."]}, "run_times": {"relaxation_and_ground_state": ["The learned potential PET-MAD, first guess at the structure, which DFT may not use (16 atoms): 17 s on 4 vCPUs (AMD EPYC).", "r²SCAN single point, 3 runs (16 atoms): from 31 s (120 k-points, light settings) to 49 s (36 k-points, spin-polarised) on 4 vCPUs (Intel Xeon), summing to 2.0 min.", "r²SCAN single point, 7 runs (16 atoms): from 8 s (120 k-points, light settings) to 44 s (280 k-points) on 16 vCPUs (Intel Xeon), summing to 3.2 min.", "r²SCAN relaxation, 4 runs (16 atoms): from 21 s (150 k-points, 7 steps) to 63 s (300 k-points, 4 steps) on 16 vCPUs (Intel Xeon), summing to 2.5 min.", "r²SCAN single point with band energies (16 atoms, 144 k-points, bands at 224 k-points): 50 s on 16 vCPUs (Intel Xeon).", "r²SCAN single point with density of states (16 atoms, 80 k-points, 640-point k-mesh for the density of states): 12 s on 16 vCPUs (AMD EPYC).", "r²SCAN+SOC single point with density of states (16 atoms, 80 k-points, 640-point k-mesh for the density of states): 1.9 min on 16 vCPUs (Intel Xeon).", "Together these used 2.4 vCPU-hours."]}}